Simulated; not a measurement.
{"material": "perovskite SrTiO₃ with 4 Pb for Sr in 8 formula units, with its cations in a quasi-random order, stress-free", "wanted": "its permittivity, soft modes and gap, as a capacitor's dielectric", "series": ["perovskite SrTiO₃ with 4 M for Sr in 8 formula units, with its cations in a quasi-random order, stress-free: M changes", "perovskite SrTiO₃ with n times 1 Pb for Sr, with its cations in a quasi-random order, stress-free: the share changes", "perovskite ATiO₃ with 4 Pb for A in 8 formula units, with its cations in a quasi-random order, stress-free: A changes"], "method": "Plane-wave PAW DFT in VASP 6.6.1 (a patched build, r10), at 0 K and without spin, in a neutral periodic cell, Sr₄Pb₄Ti₈O₂₄. It has a cutoff of 600 eV, mostly the GW potentials, a correction for Pulay stress, and 8 k-points, moved a quarter of a step off Γ. Its cations' order is the one in that cell whose pair correlations are nearest to a random alloy's. The learned potential PET-MAD searched for distortions from 34 shaken starts, and PBEsol relaxed its lowest minimum. As the cell repeats, its added Pb atoms form an endless network of sites under 4 Å apart. Each functional relaxed the atoms and the lattice itself, and went on downhill wherever a vibration at Γ was unstable, alone or with a strain, whose stiffness was taken from the learned potential. So only distortions with this cell's period were tried. Force constants are by central differences: along all 117 directions in PBEsol, and along the soft and polar ones (19 in r²SCAN+rVV10 and 18 in the LDA) in the others, with PBEsol's between the rest. Optical permittivities and Born charges are by perturbation theory, which VASP doesn't have for meta-GGAs. So each permittivity that is labelled r²SCAN+rVV10 has that functional's structure and forces, but PBEsol's optical part and Born charges on that structure. For fields of 1 MV/cm, the atoms are relaxed at fixed strain under the field's forces on their zero-field Born charges, with the symmetry that the field leaves. Gaps are on a finer mesh through Γ. A hybrid's is for the r²SCAN+rVV10 structure, as PBEsol's gap there plus the hybrid's change from it on a coarse mesh. The dielectric-dependent hybrid is PBE0 with its share of exact exchange set to 1 over PBEsol's mean optical permittivity there.", "definitions": "Permittivities are relative and at fixed strain, for one domain with classical ions at 0 K, and have no part from moving walls, hopping defects or carriers. a, b and c are the conventional axes of the ideal perovskite structure, as this cell deforms them. Where it shears them, values along a, b and c are along the three perpendicular directions that lie nearest to them. A mean is a third of the trace. A numerical range is for every force constant being 0.1 eV/Å² stiffer or softer, and a permittivity is given as over a value where a direction that carries a dipole is too flat to resolve. The permittivity between two fields is the change in electric displacement over the change in field, each applied to the relaxed cell. An axis's soft mode is the lowest transverse vibration that gives at least a tenth of the ions' permittivity along it, or else the one that gives most. Where several give about a tenth, a slight change in the forces can change which that is. A negative frequency is an imaginary one. A polar distortion is one that allows a polarisation which the ions on their ideal sites wouldn't, and may be only a dopant's off-centring. Shifts are from the nearest ideal sites, less the anions' mean shift. Their polarisation has no part from the electrons, and includes that of the atoms that move around a dopant or vacancy, which isn't ferroelectricity. Space groups hold within 0.012 Å, and coordinations are Hoppe's effective ones. A cell's framework is the bonds of the cations on Ti's sites, up to 1.3 times each one's mean length. The cell counts as its phase while it keeps most of the ideal framework's bonds, gains few others, and keeps roughly its shape, so it may be tilted, distorted, or rebuilt around a dopant.", "known_errors": ["Against measurements, where the first method is judged by marks that were set beforehand. In these checks alone, a cell with any polar distortion counts as having a 1/ε of 0, since none of the measured crystals is ferroelectric.", "1/ε of titanates and KTaO₃ at room temperature, in r²SCAN+rVV10, PBEsol and the LDA: 5 values are off by a mean 46%, 61% and 32%, or with signs −43%, −61% and −12% (mark 20%). That misses. Scored again afterwards, with each polar cell's own permittivity: 5 values are off by a mean 36%, 42% and 32%, or with signs −33%, −41% and −12%.", "1/ε of rutile, titanates and BaZrO₃ under 50 K, in r²SCAN+rVV10, PBEsol and the LDA: 6 values are off by a mean 32%, 49% and 31%, or with signs −27%, −49% and −2.7% (mark 20%). That misses.", "1/ε between undoped oxides or their axes, in r²SCAN+rVV10, PBEsol and the LDA: 20 changes are off by 23%, 24% and 26% of their mean size (mark 50%); the sign is right in 20, 20 and 20 of 20 (mark 80%). That passes. Scored again afterwards, with each polar cell's own permittivity: 20 changes are off by 24%, 26% and 26% of their mean size; the sign is right in 20, 19 and 20 of 20.", "1/ε with doping or alloying, in rutile, perovskites and MgO, where Al in rutile has only a sign, in r²SCAN+rVV10, PBEsol and the LDA: 7 changes are off by 132%, 122% and 136% of their mean size (mark 50%); the sign is right in 8, 5 and 7 of 10 (mark 80%). That misses. Scored again afterwards, with each polar cell's own permittivity: 7 changes are off by 62%, 72% and 63% of their mean size; the sign is right in 8, 6 and 7 of 10.", "Whether a crystal, alloy or strained film is ferroelectric when cold, in r²SCAN+rVV10, PBEsol and the LDA: it's right in 17, 15 and 17 of 19 (mark 80%). That passes.", "SrTiO₃'s permittivity between ±1 MV/cm at room temperature, from a fit that is probably extrapolated, and which of two directions in rutile a field lowers more, in r²SCAN+rVV10, PBEsol and the LDA: 1 value is off by 39%, 54% and 17%, or with signs 39%, 54% and 17% (mark 30%); the sign is right in 1, 1 and 1 of 1 (mark 100%). That misses.", "Undoped oxides' soft modes at room temperature, in r²SCAN+rVV10, PBEsol and the LDA: 11 values are off by a mean 17%, 27% and 15%, or with signs −14%, −27% and −9% (mark 15%). That misses.", "Undoped oxides' lattice constants at room temperature, in r²SCAN+rVV10, PBEsol and the LDA: 12 values are off by a mean 0.2%, 0.3% and 1.2%, or with signs −0.2%, −0.3% and −1.2% (mark 0.5%). That passes.", "Undoped oxides' optical permittivity, which for the first method is PBEsol's on its structure, in r²SCAN+rVV10, PBEsol and the LDA: 7 values are off by a mean 15%, 16% and 15%, or with signs 15%, 16% and 15% (mark 10%). That misses.", "Undoped oxides' gaps, mostly optical ones, in HSE06, the dielectric-dependent hybrid, r²SCAN+rVV10, PBEsol and the LDA: 18 values are off by a mean 8%, 6%, 29%, 42% and 40%, or with signs −2.6%, 3.0%, −29%, −42% and −40% (mark 10%); 11 changes are off by 38%, 20%, 38%, 48% and 43% of their mean size (mark 50%); the sign is right in 10, 11, 10, 9 and 10 of 11 (mark 80%). That passes.", "Undoped SrTiO₃ is slightly ferroelectric here in r²SCAN+rVV10 and PBEsol, but not in the LDA, so a change that undoes this can raise its permittivity. The real crystal isn't polar even when cold, because of its ions' quantum motion, which is left out here.", "A ferroelectric cell's permittivity is that of one frozen domain. So a dopant or strain that makes it more polar can lower it here, and yet raise it at room temperature, by bringing the Curie point nearer. No such permittivity has a check against measurements.", "A finer k-mesh moved a soft mode's force constant by up to 0.1 eV/Å² in rutile, anatase and SrTiO₃, which is about 3% of a permittivity of 100, and 30% of one of 1,000. Equivalent axes can differ by as much. Four cases were repeated whole on finer meshes, which moved their gaps by under 1%.", "In the first 63 repeats in Quantum ESPRESSO, with other potentials, PBEsol's 1/ε differed by a median 3%. Soft crystals differed more: KTaO₃'s permittivity was about 330 here and 2,500 there, and BaO's 109 and 75.", "A doped cell is one arrangement, and not an average over them. So the arrangement, and the cell's shape, can decide the sign of a change, and of a trend with the share.", "The learned potential slightly favours polar forms. Of the first 135 cells that were searched again from another seed, two ended lower, by 1 and 4 meV per formula unit. "], "doubts": ["Some of these results are doubtful; see the notes after them."], "static_permittivity_along_a_b_c": {"r²SCAN+rVV10": [183, 183, 39.2], "PBEsol": [187, 187, 40.2], "LDA": [261, 261, 63.1]}, "mean_static_permittivity": {"r²SCAN+rVV10": 135, "PBEsol": 138, "LDA": 195}, "optical_permittivity_along_a_b_c": {"PBEsol on the r²SCAN+rVV10 structure": [6.78, 6.78, 6.29], "PBEsol": [6.76, 6.76, 6.27], "LDA": [6.93, 6.93, 6.56]}, "along b (the most polarisable axis in PBEsol)": {"static_permittivity's_numerical_range": {"r²SCAN+rVV10": [170, 197], "PBEsol": [173, 203], "LDA": [230, 321]}, "permittivity_between_fields_of_±1_MV_per_cm": {"r²SCAN+rVV10": 165, "PBEsol": 169, "LDA": 247}, "polarisation_gained_in_each_field_uC_per_cm2": {"r²SCAN+rVV10": [14.49, 14.49], "PBEsol": [14.88, 14.88], "LDA": [21.8, 21.8]}, "energy_stored_in_each_field_J_per_cm3": {"r²SCAN+rVV10": [6.82, 6.82], "PBEsol": [7.05, 7.05], "LDA": [10.2, 10.2]}}, "soft_mode_along_a_b_c_per_cm": {"r²SCAN+rVV10": [65, 65, 103], "PBEsol": [78, 78, 113], "LDA": [54, 54, 57]}, "its_share_of_the_ions'_permittivity": {"r²SCAN+rVV10": [0.16, 0.16, 0.14], "PBEsol": [0.22, 0.22, 0.1], "LDA": [0.23, 0.23, 0.32]}, "the_cell's_lowest_and_highest_optical_vibration_per_cm": {"PBEsol": [53, 814]}, "gap_eV": {"r²SCAN+rVV10": 2.21, "PBEsol": 1.86, "LDA": 1.71, "HSE06": 3.1, "dielectric-dependent hybrid": 3.05}, "dielectric-dependent_hybrid's_share_of_exact_exchange": 0.151, "space_group": {"r²SCAN+rVV10": "P4_2mc, with a polar distortion", "PBEsol": "P4_2mc, with a polar distortion", "LDA": "P4_2mc, with a polar distortion"}, "a_b_c_A": {"r²SCAN+rVV10": [3.897, 3.897, 4.005], "PBEsol": [3.89, 3.89, 4.008], "LDA": [3.862, 3.862, 3.933]}, "angles_deg": {"r²SCAN+rVV10": [90.0, 90.0, 90.0], "PBEsol": [90.0, 90.0, 90.0], "LDA": [90.0, 90.0, 90.0]}, "volume_per_formula_unit_A3": {"r²SCAN+rVV10": 60.82, "PBEsol": 60.64, "LDA": 58.64}, "mean_polar_shift_of_Ti_along_a_b_c_A": {"r²SCAN+rVV10": [0.0, 0.0, 0.206], "PBEsol": [0.0, 0.0, 0.213], "LDA": [0.0, 0.0, 0.17]}, "polarisation_of_the_ions'_shifts_by_formal_charges_uC_per_cm2": {"r²SCAN+rVV10": 35.9, "PBEsol": 37.5, "LDA": 30.8}, "mean_angle_at_the_anions_that_join_octahedra_deg": {"r²SCAN+rVV10": 169.8, "PBEsol": 169.1, "LDA": 170.3}, "what_explains_them_in_r²SCAN+rVV10": {"by_element": {"Sr": {"mean_bond_A": 2.738, "shortest_bond_A": 2.64, "coordination": 11.4, "largest_shift_A": 0.18, "mean_PBEsol_born_charge_along_a_b_c_e": [2.69, 2.69, 2.65]}, "Pb": {"mean_bond_A": 2.686, "shortest_bond_A": 2.511, "coordination": 9.3, "largest_shift_A": 0.37, "mean_PBEsol_born_charge_along_a_b_c_e": [3.55, 3.55, 3.6]}, "Ti": {"mean_bond_A": 1.936, "shortest_bond_A": 1.812, "coordination": 5.4, "largest_shift_A": 0.21, "mean_PBEsol_born_charge_along_a_b_c_e": [6.72, 6.72, 5.68]}, "O": {"largest_shift_A": 0.09, "mean_PBEsol_born_charge_along_a_b_c_e": [-3.28, -3.28, -2.94]}}, "framework's_bonds": {"ideal": 48, "lost": 0, "new": 0}, "valence_edge": {"over_the_mean_potential_at_the_oxygen_cores_eV": 122.62, "elements'_shares": {"O": 0.65, "Pb": 0.32}}, "conduction_edge": {"over_the_mean_potential_at_the_oxygen_cores_eV": 124.83, "elements'_shares": {"Ti": 0.96}}}, "changes": {"from": "perovskite SrTiO₃, stress-free", "1000 over the mean static permittivity": {"r²SCAN+rVV10": 5.9, "PBEsol": 4.1, "LDA": 3.6, "methods_agree_on_the_sign": "yes"}, "the permittivity between fields of ±1 MV/cm along the most polarisable axis": {"r²SCAN+rVV10": -74.0, "PBEsol": -98.0, "LDA": 52.0, "methods_agree_on_the_sign": "no"}, "the gap, in eV": {"r²SCAN+rVV10": -0.17, "PBEsol": -0.26, "LDA": -0.27, "HSE06": -0.39, "dielectric-dependent hybrid": -0.37, "methods_agree_on_the_sign": "yes"}}, "r²SCAN+rVV10_structure": {"cell_A": [[7.794, 0.0, 0.0], [0.0, 7.794, 0.0], [0.0, 0.0, 8.01]], "fractional_positions": {"Sr": "0.0000 0.0000 0.0101; 0.0000 0.0000 0.5101; 0.0000 0.5000 0.5109; 0.5000 0.0000 0.0109", "Pb": "0.0000 0.5000 0.0315; 0.5000 0.0000 0.5315; 0.5000 0.5000 0.0340; 0.5000 0.5000 0.5340", "Ti": "0.2507 0.2467 0.2639; 0.2467 0.2507 0.7639; 0.2507 0.7533 0.2639; 0.2467 0.7493 0.7639; 0.7493 0.2467 0.2639; 0.7533 0.2507 0.7639; 0.7493 0.7533 0.2639; 0.7533 0.7493 0.7639", "O": "0.2522 0.2387 0.9897; 0.0000 0.2562 0.2363; 0.2397 0.0000 0.2430; 0.2387 0.2522 0.4897; 0.0000 0.2397 0.7430; 0.2562 0.0000 0.7363; 0.2522 0.7613 0.9897; 0.0000 0.7438 0.2363; 0.2499 0.5000 0.2329; 0.2387 0.7478 0.4897; 0.0000 0.7603 0.7430; 0.2467 0.5000 0.7372; 0.7478 0.2387 0.9897; 0.5000 0.2467 0.2372; 0.7603 0.0000 0.2430; 0.7613 0.2522 0.4897; 0.5000 0.2499 0.7329; 0.7438 0.0000 0.7363; 0.7478 0.7613 0.9897; 0.5000 0.7533 0.2372; 0.7501 0.5000 0.2329; 0.7613 0.7478 0.4897; 0.5000 0.7501 0.7329; 0.7533 0.5000 0.7372"}}, "notes_on_the_results": {"doubts": ["In r²SCAN+rVV10, PBEsol and the LDA the cell is polar, so its permittivity may be a frozen ferroelectric's, and far from that at room temperature."]}, "run_times": ["a search with the learned potential PET-MAD, 3 runs (20 to 40 atoms): 76 to 237 s each on 16 vCPUs (AMD EPYC, Intel Xeon).", "PBEsol relaxation in VASP, 2 runs (40 atoms): 342 to 603 s each on 32 vCPUs (AMD EPYC, Intel Xeon).", "PBEsol forces on displaced atoms in VASP, 3 runs (40 atoms): 1,408 to 1,831 s each on 32 vCPUs (AMD EPYC).", "r²SCAN+rVV10 relaxation in VASP, 2 runs (40 atoms): 907 to 1,962 s each on 32 vCPUs (AMD EPYC).", "PBEsol permittivity and Born charges by perturbation theory in VASP, 2 runs (40 atoms): 1,918 to 2,360 s each on 32 vCPUs (AMD EPYC).", "r²SCAN+rVV10 forces on displaced atoms in VASP, 3 runs (40 atoms): 925 to 1,704 s each on 32 vCPUs (AMD EPYC, Intel Xeon).", "r²SCAN+rVV10 relaxation under constant forces in VASP (40 atoms): 1,417 s on 32 vCPUs (AMD EPYC).", "r²SCAN+rVV10 levels on a fine mesh in VASP (40 atoms): 936 s on 32 vCPUs (AMD EPYC).", "PBEsol relaxation under constant forces in VASP (40 atoms): 746 s on 32 vCPUs (AMD EPYC).", "PBEsol levels on a fine mesh in VASP, 2 runs (40 atoms): 727 to 887 s each on 32 vCPUs (AMD EPYC).", "LDA relaxation in VASP (40 atoms): 870 s on 32 vCPUs (AMD EPYC).", "LDA forces on displaced atoms in VASP, 2 runs (40 atoms): 194 to 1,184 s each on 32 vCPUs (AMD EPYC, Intel Xeon).", "LDA permittivity and Born charges by perturbation theory in VASP (40 atoms): 2,012 s on 32 vCPUs (AMD EPYC).", "LDA relaxation under constant forces in VASP (40 atoms): 437 s on 32 vCPUs (Intel Xeon).", "LDA levels on a fine mesh in VASP (40 atoms): 426 s on 32 vCPUs (Intel Xeon).", "HSE06 single point in VASP, 3 runs (20 to 40 atoms): 371 to 1,512 s each on 32 vCPUs (AMD EPYC, Intel Xeon).", "dielectric-dependent hybrid single point in VASP (40 atoms): 1,148 s on 32 vCPUs (AMD EPYC).", "PBEsol relaxation in VASP, 4 runs (20 atoms): 95 to 377 s each on 16 vCPUs (AMD EPYC).", "PBEsol forces on displaced atoms in VASP, 3 runs (20 atoms): 895 to 1,289 s each on 16 vCPUs (AMD EPYC).", "r²SCAN+rVV10 relaxation in VASP, 3 runs (20 atoms): 293 to 1,237 s each on 16 vCPUs (AMD EPYC).", "PBEsol permittivity and Born charges by perturbation theory in VASP, 2 runs (20 atoms): 1,308 to 1,710 s each on 16 vCPUs (AMD EPYC).", "r²SCAN+rVV10 forces on displaced atoms in VASP, 5 runs (20 atoms): 593 to 840 s each on 16 vCPUs (AMD EPYC, Intel Xeon).", "LDA relaxation in VASP, 2 runs (20 atoms): 854 to 856 s each on 16 vCPUs (AMD EPYC).", "LDA forces on displaced atoms in VASP, 3 runs (20 atoms): 135 to 1,448 s each on 16 vCPUs (AMD EPYC).", "PBEsol levels on a fine mesh in VASP, 2 runs (20 atoms): 129 to 176 s each on 16 vCPUs (AMD EPYC, Intel Xeon)."]}